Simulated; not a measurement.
{"formula": "Sr2CuO2Br2", "space_group": "I4/mmm", "property": "the electronic and static permittivities, Born charges and optical vibrations at Γ", "method": {"name": "the dielectric response, starting from the crystal as relaxed in r²SCAN0", "program": "our DFT code", "run_in": "PBEsol+U", "as_run": ["Perturbation theory here doesn't take r²SCAN0 with spin, so the crystal was relaxed again in PBEsol+U, with a U of 7 eV on Cu. Its cell is then 3.7% smaller, and its gap on the k-mesh is 0.78 eV."], "in_general": "Perturbation theory gives the electronic permittivity and Born charges, without dispersion corrections. Where it can't take the ground state's functional, the crystal is relaxed in another. Harmonic vibrations give the ions' part. Against measurements, r²SCAN's electronic permittivity was typically 5% off (HSE06's 2%), at worst 31% high or 66% low, and the top frequency 3%. Across 120 crystals, r²SCAN's static permittivity was typically 4% off below 20, and 21% above. Our DFT code gives the electrons' response and force constants. A repeat uses VASP. Our own scripts take slopes where VASP gives only forces or Berry phases, impose symmetry and sum rules, find the modes, and apply Gonze and Lee's formulas.", "caveats": ["In our tests on other crystals, without a U, PBEsol's electronic permittivity was typically 10% above measurement, and more at narrow gaps."]}, "notes": ["Our DFT code calculated the response to a field and the vibrations at Γ by perturbation theory in PBEsol+U, for the relaxed crystal, in its magnetic order and averaged over that order's domains."], "structure": {"cell": {"a": 3.967, "c": 17.902}, "sites": [["Sr", "4e", 0, 0, 0.4075], ["Cu", "2a", 0, 0, 0], ["O", "4c", 0, 0.5, 0], ["Br", "4e", 0, 0, 0.172]], "relaxed_in": "r²SCAN0", "starting_structure": "a calculated one from the Materials Project"}, "values": {"electronic_permittivity": 5.35, "static_permittivity": 10.6, "refractive_index": 2.313, "birefringence": 0.421, "lowest_optical_vibration_at_Γ_in_cm⁻¹": 71, "highest_vibration_at_Γ_without_the_longitudinal_shift_in_cm⁻¹": 500, "highest_vibration_at_Γ_with_the_longitudinal_shift_in_cm⁻¹": 542}, "notes_on_the_results": {"notes": ["Perturbation theory here doesn't take r²SCAN0 with spin, so the crystal was relaxed again in PBEsol+U, with a U of 7 eV on Cu. Its cell is then 3.7% smaller, and its gap on the k-mesh is 0.78 eV. In our tests on other crystals, without a U, PBEsol's electronic permittivity was typically 10% above measurement, and more at narrow gaps.", "Electronic permittivity ε∞, with the ions held: 5.98 in the plane of a and b and 4.10 along c, with a mean of 5.35. Well below the gap and above the vibrations, the mean gives a refractive index of 2.313, and the birefringence is 0.421, with the lower index for a field along c.", "Born charges in e, as means over directions: Sr +2.45, Cu +2.12 (principal values +1.11, +2.62 and +2.62), O −2.27 (principal values −3.29, −1.85 and −1.66), Br −1.24.", "Static permittivity, with the ions free and the cell held: 11.2 in the plane of a and b and 9.25 along c, with a mean of 10.6. Of the 5.20 that the ions add to the mean, 1.25 comes from the vibration at 164 cm⁻¹ (kinetic energy 47% Sr and 40% Cu), 1.12 from that at 100 cm⁻¹ (59% Br, 24% Cu and 15% Sr) and 0.97 from that at 313 cm⁻¹ (86% O and 13% Cu). The polar vibrations' mean frequency, weighted by what each adds and taken over inverse squares, is 146 cm⁻¹.", "Optical vibrations at Γ, without the longitudinal shift, in cm⁻¹: 71 (×2), 100*, 104, 106* (×2), 130*, 133 (×2), 164* (×2), 197, 230, 313* (×2), 344*, 500* (×2). Those marked * are infrared-active. The lowest one's kinetic energy is 62% Br and 38% Sr, and the highest one's 89% O and 11% Cu. With the field that a long polar wave brings, the highest frequency in any direction is 542 cm⁻¹."]}, "run_times": {"this_calculation": ["Our DFT code, PBEsol+U single point, 5 runs (14 atoms, spin-polarised): from 5 s (24 k-points, light settings) to 49 s (192 k-points) on 4 vCPUs (AMD EPYC), summing to 86 s.", "Our DFT code, PBEsol+U search for the lowest filling of the orbitals, 2 runs (14 atoms, 15 k-points, spin-polarised, light settings): 3 to 4 s each on 4 vCPUs (AMD EPYC).", "Our DFT code, PBEsol+U relaxation, 2 runs (14 atoms, spin-polarised): 26 s (189 k-points, 2 steps) and 36 s (75 k-points, 10 steps) on 16 vCPUs (AMD EPYC).", "Our DFT code, PBEsol+U single point with band energies, 2 runs (14 atoms, 189 k-points, spin-polarised): 22 s (bands at 35 k-points) and 25 s (bands at 101 k-points) on 16 vCPUs (Intel Xeon).", "Our DFT code, PBEsol+U DFPT Γ-point phonons, permittivity and Born charges with their ground state (14 atoms, 120 k-points, 640-point k-mesh for the field's response in a reduced basis, spin-polarised): 9.7 min on 16 vCPUs (AMD EPYC).", "Together these used 3.2 vCPU-hours."]}}